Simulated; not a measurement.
{"formula": "SrAs", "space_group": "Immm", "property": "Bader charges", "method": {"name": "r²SCAN+rVV10, with Bader's analysis of the density", "program": "our DFT code", "known_error": "In our tests on over 100 crystals, our DFT code's and VASP's mean charges of an element differed by 0.01 e in the median, and by about 0.3 e at most, in perchlorates, where our DFT code's match a calculation with all the electrons."}, "notes": ["A Bader charge is not an oxidation state: in a salt it's usually smaller, and in an alloy it also counts how the atoms share the space.", "Our own script averages the atoms' charges, and gives any maximum of the density on a bond between two like atoms of a non-metal or metalloid to those atoms."], "caution": "The crystal's structure or ground state is in some doubt; see the notes after the results.", "values": {"mean_charges_e": {"Sr": 1.41, "As": -1.41}, "mean_basin_volumes_Å3": {"Sr": 21.6, "As": 43.0}}, "structure": {"cell": {"a": 4.624, "b": 6.774, "c": 8.25}, "sites": [["Sr", "4i", 0, 0, 0.2771], ["As", "4g", 0, 0.3164, 0]], "relaxed_in": "r²SCAN+rVV10", "starting_structure": "a calculated one from the Alexandria database"}, "ground_state": {"method": "r²SCAN+rVV10", "program": "our DFT code", "energy_above_hull_meV_per_atom": 92, "magnetic_order": "none"}, "notes_on_the_results": {"notes": ["The remaining notes are on the crystal's structure and ground state.", "The crystal lies 92 meV per atom above another structure of this formula, one from the Materials Project in space group P-62m.", "In r²SCAN+rVV10, a gap as narrow as this crystal's is often half the real one, or less."]}, "run_times": {"this_property": ["Our DFT code, r²SCAN+rVV10 single point with Bader charges (4 atoms, 1,728 k-points): 9 s on 16 vCPUs (Intel Xeon)."]}}